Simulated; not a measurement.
{"formula": "Y3PdAg2", "space_group": "P4/mmm", "property": "optical response and colour of a metal", "method": {"name": "r²SCAN", "program": "dft", "known_error": "In our tests on 21 metals, its reflectance near 633 nm missed the measured one by 4 percentage points in the median, but by 19 to 28 in copper, TiN and AuAl₂, and in an earlier test by 38 in VN."}, "notes": ["The spectrum is that of independent particles, without local fields or spin–orbit coupling. The free electrons' damping isn't calculated, but taken as 0.1 eV. The transitions between bands are smeared by 0.1 eV, and their lifetimes, which would smooth peaks and dips, are left out.", "A reflectance is a flat surface's at normal incidence, and the colour is that of its mirror reflection in daylight. They and ε are means over polarisations. The film is free-standing and has that mean ε, and the sunlight is AM1.5G. The sphere is far smaller than the wavelength, and a value for a range is a mean over photon energy.", "r²SCAN puts the filled d bands of Ag too high, so any transitions from them begin too low, in a true metal by some tenths of an eV.", "The lowest plasmon is taken as the first energy at which ε₁ rises through zero with an ε₂ under 2, or under 5 if that zero is sharp. The strongest peak of energy loss can lie far higher. Over 8 eV ε₁ often grazes zero, so the plasmon can be many eV wide, and another zero could have counted. Its energy hasn't been tested against measurement."], "values": {"unscreened_plasma_energy_of_free_electrons_eV": 5.18, "least_unscreened_plasma_energy_over_polarisations_eV": 4.9, "polarisation_of_plasmon_and_onset": "none, as they are those of the mean ε", "lowest_plasmon_eV": 11.41, "interband_onset_eV": null, "reflectance_percent": {"450 nm": 32, "550 nm": 40, "633 nm": 51, "650 nm": 54}, "permittivity_at_633_nm": {"ε1": -3.5, "ε2": 6.0}, "interband_ε2": {"0.5 eV": 52, "0.75 eV": 33, "1 eV": 19, "1.25 eV": 10, "1.5 eV": 6.5, "2 eV": 5.8, "3 eV": 4.9, "5 eV": 7.4}, "plasmonic_quality_−ε1/ε2_at_633_nm": 0.59, "colour_CIELAB": {"L*": 71, "a*": 4, "b*": 12, "C*": 13}, "sunlight_absorbed_by_an_opaque_piece_percent": 38, "daylight_through_a_10_nm_film_percent": 53, "width_of_hyperbolic_range_eV": 0.0, "absorption_of_a_small_sphere_in_water_um2_per_um3": {"400 to 700 nm": 35, "700 to 1350 nm": 7.2}, "mean_interband_ε2_from_800_to_2500_nm": 21}, "structure": {"cell": {"a": 3.577, "c": 10.797}, "sites": [["Y", "1a", 0, 0, 0], ["Y", "2g", 0, 0, 0.3425], ["Pd", "1d", 0.5, 0.5, 0.5], ["Ag", "2h", 0.5, 0.5, 0.1695]], "relaxed_in": "r²SCAN", "starting_structure": "a calculated one from the Alexandria database"}, "ground_state": {"method": "r²SCAN", "program": "dft", "energy_above_hull_meV_per_atom": 14, "magnetic_order": "none"}, "notes_on_the_results": {"notes": ["The free electrons' plasma energy is 5.18 eV (5.3 across c and 4.9 along c). The mean ε₁ first rises through zero at 2.73 eV, but with an ε₂ of 5.5 that is too damped to count as a plasmon. The lowest zero that is sharp, or has little loss, is the plasmon at 11.41 eV.", "Up to 8 eV, the mean ε₂ of the transitions between bands has a local peak of 8.4 at 4.4 eV. It is already over 1 at 0.3 eV, the lowest energy that is looked at, so no onset is given. A clear window, in which it stays under 1 just above the plasmon, is looked for only where the plasmon lies under 5 eV.", "At 633 nm, depending on the polarisation, it reflects 53% across c and 47% along c, a contrast of 6 points.", "Between 0.5 and 5 eV, a small sphere of it in water absorbs with its most prominent peak at 2.64 eV, where its cross-section for each volume is 38 μm² per μm³ and ε is −0.38 + 5.6i. By 5 eV that cross-section has risen further, to 58. The sphere's plasmon needs ε₁ near −3.5 and a small ε₂.", "From 5.72 eV to 5.85 eV, ε₁ is negative for one polarisation and positive for another, and that is the widest of several such stretches. But to count as hyperbolic it has to be larger in size than ε₂ in both, and no such range is 0.05 eV wide. Within that stretch it comes nearest at 5.80 eV, where ε is −0.22 + 7.2i across c and 0.26 + 7.4i along c."]}, "run_times": {"this_property": ["r²SCAN single point with independent-particle optics (6 atoms, 432 k-points, 107 bands, k·p interpolation between the k-points): 66 s on 4 vCPUs (AMD EPYC)."]}}